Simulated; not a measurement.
{"formula": "Co3OF5", "space_group": "Cm", "property": "Bader charges", "method": {"name": "r²SCAN+U (U = 2.3 eV on Co), with Bader's analysis of the density", "program": "our DFT code", "known_error": "In our tests on over 100 crystals, our DFT code's and VASP's mean charges of an element differed by 0.01 e in the median, and by about 0.3 e at most, in perchlorates, where our DFT code's match a calculation with all the electrons."}, "notes": ["Sites are numbered by element in the order of the structure's list, and are given only where an element's atoms differ by 0.05 e or more.", "A Bader charge is not an oxidation state: in a salt it's usually smaller, and in an alloy it also counts how the atoms share the space.", "Our own script averages the atoms' charges, and gives any maximum of the density on a bond between two like atoms of a non-metal or metalloid to those atoms.", "The remaining notes are on the crystal's structure and ground state.", "In our tests on five chlorides and bromides, the gap in r²SCAN with a U was up to 1.5 eV too narrow. We have tested no fluoride, whose gap may be several eV too narrow.", "r²SCAN+U can choose the wrong magnetic order, or give one to a crystal that really has none."], "structure": {"cell": {"a": 8.991, "b": 6.696, "c": 7.156, "beta": 109.6}, "sites": [["Co", "2a", 0, 0, 0], ["Co", "2a", -0.0019, 0, 0.5224], ["Co", "2a", 0.3186, 0, 0.8639], ["Co", "2a", 0.3342, 0, 0.3361], ["Co", "2a", 0.6522, 0, 0.1862], ["Co", "2a", 0.6578, 0, 0.6863], ["O", "2a", 0.0906, 0, 0.8197], ["O", "2a", 0.4229, 0, 0.1558], ["F", "2a", 0.2349, 0, 0.5479], ["F", "2a", 0.5523, 0, 0.8867], ["F", "2a", 0.763, 0, 0.4827], ["F", "2a", 0.8935, 0, 0.2106], ["F", "4b", 0.1556, 0.1932, 0.1909], ["F", "4b", 0.3265, 0.3059, 0.8561], ["F", "4b", 0.4907, 0.1965, 0.516]], "relaxed_in": "r²SCAN+U (U = 2.3 eV on Co)", "starting_structure": "a calculated one from the Materials Project"}, "values": {"mean_charges_e": {"Co": 1.63, "O": -1.04, "F": -0.77}, "charges_of_unlike_sites_e": {"Co1": 1.79, "Co2": 1.55, "Co3": 1.55, "Co4": 1.78, "Co5": 1.55, "Co6": 1.56}, "mean_basin_volumes_Å3": {"Co": 8.8, "O": 13.0, "F": 12.4}}, "ground_state": {"method": "r²SCAN+U", "program": "our DFT code", "energy_above_hull_meV_per_atom": 46, "magnetic_order": "ferrimagnetic", "kind_of_order_is_decided_in_this_method": false}, "run_times": {"this_property": ["Our DFT code, r²SCAN+U single point with Bader charges (18 atoms, 192 k-points, spin-polarised): 1.7 min on 16 vCPUs (Intel Xeon)."]}}